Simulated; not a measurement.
{"subject": "A step of wet etching: the B–O bond of B(OH)F–OSi(OH)₃, attacked in water by HF with H₃PO₄, with 3 further water molecules", "context": "The cluster is a free molecule that stands for one site of borosilicate glass, with no lattice to hold it. The etchant is met in hot phosphoric acid with a fluoride. Clusters and etchants are crossed systematically, so this needn't be a workable etch, and one step's rate isn't a film's etch rate.", "cluster_smiles": "O[Si](O)(O)[O:2][B:1](O)F", "etchant_smiles": "[FH:3].OP(O)(O)=O", "numbered_atoms": "1 is the centre, 2 leaves it, and 3 or an atom like it attacks. Protons on N, O, S and halogens are free to move, so the names are of the starting forms.", "total_charge": 0, "method": {"search": "A learned potential (OrbMol-v2), with a correction for the solvent that we fitted to DFT, searched at random for the complexes, intermediates and saddles, with protons passing directly or by way of the other molecules. It kept only paths on which the named etchant breaks the named bond, though a water may bind the centre too, and which leave the cluster's other bonds whole. So an attack by another of the molecules, on another bond or on a capping group may be faster. Most of that search ran on a quicker network that we taught to copy the potential, which then refined the lowest. All structures are closed shells, so no path by way of radicals, or of the solid's own electrons and holes, was searched.", "structures_and_vibrations": "B3LYP-D4 in PySCF, in a C-PCM continuum of water with SMD's radii (but at least 2 Å for metals), then converged the lowest candidates, followed each saddle downhill to both its ends by relaxations in short steps, and gave the vibrations, by differences of its forces. Its basis is def2-SVP on H to F, and def2-TZVP on heavier atoms without the main groups' f functions, with diffuse functions on N, chalcogens and halogens. Every structure, vibration and energy here is from DFT or beyond. ", "energies": "Final energies are single points by PySCF, in the def2-TZVPD basis with density fitting, in SMD's continuum of water at 25 °C, with SMD18's radii for Br and I and at least 2 Å for each metal. Elements past Kr have def2's scalar-relativistic core potentials, and there is no other relativity, no spin–orbit coupling and no counterpoise correction. The second continuum is C-PCM, with 1.2 times the van der Waals radii (1.32 Å for H, and at least 2.4 Å for metals) and no surface tensions. The values in a vacuum are on the same structures. There most ions with two or more negative charges don't bind their last electrons, which only the basis holds in. CCSD(T) is a composite estimate of its basis limit in a vacuum, with ωB97M-V's solvation energy added: Hartree–Fock in quadruple zeta, MP2's correlation extrapolated from triple and quadruple zeta (both by PySCF), and Psi4's DLPNO-CCSD(T) less its local MP2 in triple zeta, with its normal cut-offs, but for a tight one on pairs and looser ones on triples. The bases are jun-cc-pV(n+d)Z for H, B to F and Al to Cl, cc-pwCVnZ for the d block, and aug-cc-pwCVnZ less its highest diffuse shell for the heavier p block, with core potentials from Cu on. The d block's outer cores and the heavier p block's d shells are correlated, and other cores are frozen. On 14 small reactions of ours, the local approximation was 0.014 eV (0.6% of their mean size) from canonical CCSD(T) on average, and at most 0.04 eV (3%), and bound every complex a little too weakly.", "charges_and_bond_orders": "Charges, Wiberg's bond orders (both in intrinsic atomic orbitals) and frontier levels are ωB97M-V's in SMD. Atoms are numbered by their lines in that point's own structure, and angles are in degrees.", "free_energies": "A free energy adds to each method's energy the zero-point and thermal terms of a rigid rotor and harmonic oscillator, with Grimme's free-rotor entropy for soft modes, at 1 mol/L. Each state is the lowest arrangement that was found for it, with no symmetry number or entropy of conformers, so values are for one bond. Changes of conformer and of hydrogen bonds, the moves of protons away from an intermediate's centre or within the reactants' and products' complexes, and a metal's uptake of water are all taken to be fast.", "barriers_and_rates": "The barrier is the largest rise in free energy along the path, from the separate reactants, their complex, or any intermediate that is reached before that rise's top. B3LYP-D4, with estimated thermal terms, judges which minima off the path are so reached. But where such a minimum seemed deep enough to raise the barrier, and its way in lay within about 30 kJ/mol of that top, ωB97M-V at 25 °C settles it for all methods. Every method's barrier is along the path that is lowest by ωB97M-V, which needn't be its own lowest. Rates are Eyring's, with no tunnelling or recrossing. The continuum is that of pure water at 25 °C at every temperature, which is a rough stand-in for a hot or concentrated bath, and its own entropy is counted in the energy. Bringing molecules together costs a gas's entropy here, so a barrier from the separate reactants probably grows too fast with temperature, by roughly 15 kJ/mol in 100 K, and these rates give no reliable activation energy."}, "known_errors": "These calculations missed their check against measurements, in every method. On 31 measured rates of molecules in water, ωB97M-V's barriers are 13 kJ/mol (17%) off on average, which is over a hundredfold in rate. It orders 49 of 53 clearly different pairs of molecules' rates rightly, but its differences are about as far off as the measured ones are large. Against 19 etch rates of Si, Ge and their compounds, each taken as one site's barrier, it's 27 kJ/mol (30%) off, and orders only 16 of 21 clear pairs rightly, so it doesn't predict selectivities. Its 22 activation energies are 30 kJ/mol (51%) too low on average. No molecule tested an oxidation, fluoride's attack on Si, or any bond of Si or Ge but Si–O, and nothing tested HfO₂, ZrO₂, a low-k film or any III–V compound but AlN. For four reactions of fluoroborates, ωB97M-V's barriers are 16 kJ/mol (17%) off on average. In our own tests, three new searches in place of the one, with an earlier and less thorough way of following them up, moved 102 barriers by 4 kJ/mol (6%) on average, 13 of them by over 10, and by at most 26. Converging and vibrating the structures again in a triple-zeta basis on every atom moved 21 smaller cases' barriers by 1.2 kJ/mol (1.4%) on average, and by at most 4. The forces leave out the grid's response. Adding it, on a finer grid, moved 34 structures' free energies by 0.3 kJ/mol on average (0.4% of a typical barrier), and by at most 3.", "separate_reactants": {"about": "The zero of every level is the cluster alone at 1 mol/L, and the etchant together with its waters at 1 mol/L, each in the continuum. That leaves out the coming together of HF and H₃PO₄ from a dilute bath, whose free energy is +3 kJ/mol by ωB97M-V at 1 mol/L, from three waters round each.", "cluster": {"centre": "B2", "centre's_charge": 1.08, "centre's_neighbours": [{"atoms": "B2–O4", "group": "O(Si), which leaves", "length_ang": 1.362, "bond_order": 0.97, "charge": -0.88, "hydrogen_bonds_accepted": 0}, {"atoms": "B2–O1", "group": "OH", "length_ang": 1.352, "bond_order": 1.04, "charge": -0.75, "hydrogen_bonds_accepted": 0, "angle_from_the_leaving_atom": 126}, {"atoms": "B2–F3", "group": "F", "length_ang": 1.349, "bond_order": 0.84, "charge": -0.45, "hydrogen_bonds_accepted": 0, "angle_from_the_leaving_atom": 117}], "highest_filled_eV": -11.726, "lowest_empty_eV": 0.464}, "etchant_with_its_waters": {"molecules": "H₃PO₄ + HF + 3 H₂O", "highest_filled_eV": -11.449}}, "mechanism": "associative: the centre takes a new group, and the bond breaks afterwards", "lowest_path_found": [{"point": "the reactants' complex", "molecules": "BSiH₄O₅F + H₃PO₄ + HF + 3 H₂O", "free_energy_at_25_C_kJ_per_mol": {"ωB97M-V": 18.0, "PBE0-D3(BJ)": 11.1, "r²SCAN-D4": 9.9, "LC-ωPBE-D3(BJ)": 19.1, "ωB97M-V in C-PCM": 23.8}, "energy_without_thermal_terms_by_ωB97M-V_kJ_per_mol": -49.2, "centre": "B6", "centre's_charge": 1.07, "centre's_neighbours": [{"atoms": "B6–O5", "group": "O(Si), which leaves", "length_ang": 1.355, "bond_order": 0.97, "charge": -0.88, "hydrogen_bonds_accepted": 0}, {"atoms": "B6–O7", "group": "OH", "length_ang": 1.345, "bond_order": 1.07, "charge": -0.75, "hydrogen_bonds_accepted": 0, "angle_from_the_leaving_atom": 128}, {"atoms": "B6–F8", "group": "F", "length_ang": 1.358, "bond_order": 0.82, "charge": -0.46, "hydrogen_bonds_accepted": 0, "angle_from_the_leaving_atom": 116}]}, {"point": "saddle 1", "what": "Between the two ends of its descents, B6–F9 forms and H29 moves from F9 to O16.", "unstable_mode_per_cm": "243i", "that_mode_mostly_changes": ["B6–F9", "O16–H29", "F9–H29"], "free_energy_at_25_C_kJ_per_mol": {"ωB97M-V": 33.6, "PBE0-D3(BJ)": 32.3, "r²SCAN-D4": 24.4, "LC-ωPBE-D3(BJ)": 37.3, "ωB97M-V in C-PCM": 32.3}, "energy_without_thermal_terms_by_ωB97M-V_kJ_per_mol": -36.2, "centre": "B6", "centre's_charge": 1.03, "centre's_neighbours": [{"atoms": "B6–O5", "group": "O(Si), which leaves", "length_ang": 1.359, "bond_order": 0.95, "charge": -0.88, "hydrogen_bonds_accepted": 0}, {"atoms": "B6–O7", "group": "OH", "length_ang": 1.381, "bond_order": 0.93, "charge": -0.71, "hydrogen_bonds_accepted": 1, "angle_from_the_leaving_atom": 116}, {"atoms": "B6–F8", "group": "F", "length_ang": 1.359, "bond_order": 0.83, "charge": -0.45, "hydrogen_bonds_accepted": 0, "angle_from_the_leaving_atom": 121}, {"atoms": "B6–F9", "group": "FH", "length_ang": 2.086, "bond_order": 0.2, "charge": -0.55, "hydrogen_bonds_accepted": 0, "angle_from_the_leaving_atom": 99}], "other_changing_bonds": [{"atoms": "F9–H29", "length_ang": 1.113, "bond_order": 0.43}, {"atoms": "O16–H29", "length_ang": 1.238, "bond_order": 0.39}]}, {"point": "intermediate 1", "what": "an adduct", "molecules": "BSiH₄O₅F₂⁻ + H₃PO₄ + H₃O⁺ + 2 H₂O", "free_energy_at_25_C_kJ_per_mol": {"ωB97M-V": -6.4, "PBE0-D3(BJ)": -9.7, "r²SCAN-D4": -15.9, "LC-ωPBE-D3(BJ)": -7.1, "ωB97M-V in C-PCM": 0.8}, "energy_without_thermal_terms_by_ωB97M-V_kJ_per_mol": -83.9, "centre": "B6", "centre's_charge": 1.0, "centre's_neighbours": [{"atoms": "B6–O5", "group": "O(Si), which leaves", "length_ang": 1.423, "bond_order": 0.81, "charge": -0.91, "hydrogen_bonds_accepted": 0}, {"atoms": "B6–O7", "group": "OH", "length_ang": 1.458, "bond_order": 0.77, "charge": -0.73, "hydrogen_bonds_accepted": 1, "angle_from_the_leaving_atom": 108}, {"atoms": "B6–F8", "group": "F", "length_ang": 1.417, "bond_order": 0.73, "charge": -0.51, "hydrogen_bonds_accepted": 0, "angle_from_the_leaving_atom": 113}, {"atoms": "B6–F9", "group": "F", "length_ang": 1.471, "bond_order": 0.63, "charge": -0.5, "hydrogen_bonds_accepted": 1, "angle_from_the_leaving_atom": 110}]}, {"point": "saddle 2", "what": "Between the two ends of its descents, H23 moves from O14 to O7 and H27 moves from O15 to O17.", "unstable_mode_per_cm": "356i", "that_mode_mostly_changes": ["O7–H23", "O14–H23"], "free_energy_at_25_C_kJ_per_mol": {"ωB97M-V": 10.7, "PBE0-D3(BJ)": 5.1, "r²SCAN-D4": -1.9, "LC-ωPBE-D3(BJ)": 6.7, "ωB97M-V in C-PCM": 33.0}, "energy_without_thermal_terms_by_ωB97M-V_kJ_per_mol": -56.1, "centre": "B6", "centre's_charge": 1.02, "centre's_neighbours": [{"atoms": "B6–O5", "group": "O(Si), which leaves", "length_ang": 1.478, "bond_order": 0.72, "charge": -0.9, "hydrogen_bonds_accepted": 1}, {"atoms": "B6–O7", "group": "OH", "length_ang": 1.471, "bond_order": 0.73, "charge": -0.71, "hydrogen_bonds_accepted": 1, "angle_from_the_leaving_atom": 112}, {"atoms": "B6–F8", "group": "F", "length_ang": 1.407, "bond_order": 0.73, "charge": -0.51, "hydrogen_bonds_accepted": 0, "angle_from_the_leaving_atom": 108}, {"atoms": "B6–F9", "group": "F", "length_ang": 1.415, "bond_order": 0.73, "charge": -0.51, "hydrogen_bonds_accepted": 0, "angle_from_the_leaving_atom": 110}], "other_changing_bonds": [{"atoms": "O7–H23", "length_ang": 1.287, "bond_order": 0.33}, {"atoms": "O14–H23", "length_ang": 1.139, "bond_order": 0.49}, {"atoms": "O15–H27", "length_ang": 1.082, "bond_order": 0.56}, {"atoms": "O17–H27", "length_ang": 1.389, "bond_order": 0.27}]}, {"point": "intermediate 2", "what": "an adduct", "molecules": "BSiH₅O₅F₂ + H₃PO₄ + 3 H₂O", "free_energy_at_25_C_kJ_per_mol": {"ωB97M-V": -20.1, "PBE0-D3(BJ)": -22.7, "r²SCAN-D4": -27.0, "LC-ωPBE-D3(BJ)": -21.3, "ωB97M-V in C-PCM": -12.7}, "energy_without_thermal_terms_by_ωB97M-V_kJ_per_mol": -92.5, "centre": "B6", "centre's_charge": 1.03, "centre's_neighbours": [{"atoms": "B6–O5", "group": "O(Si), which leaves", "length_ang": 1.413, "bond_order": 0.85, "charge": -0.9, "hydrogen_bonds_accepted": 0}, {"atoms": "B6–O7", "group": "OH₂", "length_ang": 1.526, "bond_order": 0.62, "charge": -0.61, "hydrogen_bonds_accepted": 0, "angle_from_the_leaving_atom": 110}, {"atoms": "B6–F8", "group": "F", "length_ang": 1.396, "bond_order": 0.75, "charge": -0.5, "hydrogen_bonds_accepted": 0, "angle_from_the_leaving_atom": 113}, {"atoms": "B6–F9", "group": "F", "length_ang": 1.439, "bond_order": 0.68, "charge": -0.49, "hydrogen_bonds_accepted": 1, "angle_from_the_leaving_atom": 112}]}, {"point": "held point 1", "what": "No clearly lower saddle was found for this part, in which B6–O5 breaks, while H23 moves from O7 to O10 and H25 moves from O13 to O5. So B3LYP-D4 held that bond at a series of lengths, and relaxed each structure from its neighbour, starting from an arrangement that the learned potential had searched for. This is that scan's highest point.", "scan's_lengths_ang": [1.43, 1.5, 1.62, 1.78, 1.91, 2.0, 2.17, 2.33, 2.49, 2.65, 2.81, 2.97, 3.13], "scan's_B3LYP-D4_energies_above_a_minimum_with_the_bond_whole_kJ_per_mol": [-1.4, 0.3, 18.6, 50.4, 44.6, 48.0, 51.1, 52.6, 53.4, 54.3, 55.4, 56.8, 58.2], "free_energy_at_25_C_kJ_per_mol": {"ωB97M-V": 27.6, "PBE0-D3(BJ)": 25.8, "r²SCAN-D4": 23.0, "LC-ωPBE-D3(BJ)": 32.1, "ωB97M-V in C-PCM": 31.1}, "energy_without_thermal_terms_by_ωB97M-V_kJ_per_mol": -33.6, "centre": "B6", "centre's_charge": 1.15, "centre's_neighbours": [{"atoms": "B6–O5", "group": "OH(Si), which leaves", "length_ang": 3.128, "bond_order": 0, "charge": -0.93, "hydrogen_bonds_accepted": 0}, {"atoms": "B6–O7", "group": "OH", "length_ang": 1.337, "bond_order": 1.05, "charge": -0.73, "hydrogen_bonds_accepted": 1, "angle_from_the_leaving_atom": 88}, {"atoms": "B6–F8", "group": "F", "length_ang": 1.338, "bond_order": 0.86, "charge": -0.44, "hydrogen_bonds_accepted": 0, "angle_from_the_leaving_atom": 89}, {"atoms": "B6–F9", "group": "F", "length_ang": 1.337, "bond_order": 0.86, "charge": -0.44, "hydrogen_bonds_accepted": 0, "angle_from_the_leaving_atom": 95}], "other_imaginary_modes_counted_as_real_per_cm": ["4i"]}, {"point": "the products' complex", "molecules": "SiH₄O₄ + BH₃O₂F₂ + H₃PO₄ + 2 H₂O", "free_energy_at_25_C_kJ_per_mol": {"ωB97M-V": -15.7, "PBE0-D3(BJ)": -19.7, "r²SCAN-D4": -22.0, "LC-ωPBE-D3(BJ)": -17.5, "ωB97M-V in C-PCM": -8.4}, "energy_without_thermal_terms_by_ωB97M-V_kJ_per_mol": -86.1, "centre": "B6", "centre's_charge": 1.06, "centre's_neighbours": [{"atoms": "B6–O5", "group": "OH(Si), which leaves", "length_ang": 4.868, "bond_order": 0, "charge": -0.93, "hydrogen_bonds_accepted": 0}, {"atoms": "B6–O7", "group": "OH", "length_ang": 1.434, "bond_order": 0.82, "charge": -0.75, "hydrogen_bonds_accepted": 1}, {"atoms": "B6–F8", "group": "F", "length_ang": 1.396, "bond_order": 0.76, "charge": -0.5, "hydrogen_bonds_accepted": 0}, {"atoms": "B6–F9", "group": "F", "length_ang": 1.42, "bond_order": 0.7, "charge": -0.49, "hydrogen_bonds_accepted": 1}, {"atoms": "B6–O15", "group": "OH₂", "length_ang": 1.527, "bond_order": 0.62, "charge": -0.62, "hydrogen_bonds_accepted": 0}], "imaginary_modes_counted_as_real_per_cm": ["80i"]}], "barrier": {"at_25_C_kJ_per_mol": {"ωB97M-V": 47.7, "PBE0-D3(BJ)": 48.5, "r²SCAN-D4": 50.0, "LC-ωPBE-D3(BJ)": 53.4, "ωB97M-V in C-PCM": 43.8}, "range_over_the_methods_kJ_per_mol": 9.6, "that_range_as_percent_of_ωB97M-V's_barrier": 20, "by_ωB97M-V_it_runs": "from intermediate 2 to held point 1", "its_parts_by_ωB97M-V_kJ_per_mol": {"energy_in_a_vacuum": 57.6, "the_continuum": 1.4, "zero_point_energy": -5.9, "thermal_enthalpy": 2.3, "minus_T_times_entropy": -7.7}, "the_same_rise_by_the_structures'_B3LYP-D4_kJ_per_mol": 46.9}, "rates": [{"celsius": 25, "barrier_by_ωB97M-V_kJ_per_mol": 47.7, "log10_of_the_rate_per_second_with_1_mol_per_L_of_etchant_with_its_parts_together": {"ωB97M-V": 4.4, "PBE0-D3(BJ)": 4.3, "r²SCAN-D4": 4.0, "LC-ωPBE-D3(BJ)": 3.4, "ωB97M-V in C-PCM": 5.1}}, {"celsius": 80, "barrier_by_ωB97M-V_kJ_per_mol": 46.9, "log10_of_the_rate_per_second_with_1_mol_per_L_of_etchant_with_its_parts_together": {"ωB97M-V": 5.9, "PBE0-D3(BJ)": 5.8, "r²SCAN-D4": 5.6, "LC-ωPBE-D3(BJ)": 5.1, "ωB97M-V in C-PCM": 6.1}}, {"celsius": 160, "barrier_by_ωB97M-V_kJ_per_mol": 63.8, "log10_of_the_rate_per_second_with_1_mol_per_L_of_etchant_with_its_parts_together": {"ωB97M-V": 5.3, "PBE0-D3(BJ)": 5.4, "r²SCAN-D4": 6.4, "LC-ωPBE-D3(BJ)": 4.8, "ωB97M-V in C-PCM": 5.3}}], "another_path": {"mechanism": "associative: the centre takes a new group, and the bond breaks afterwards", "points": ["the reactants' complex", {"point": "saddle 3", "what": "Between the two ends of its descents, B6–F9 forms, H22 moves from F9 to O15 and H23 moves from O10 to O7.", "unstable_mode_per_cm": "169i", "that_mode_mostly_changes": ["B6–F9"], "free_energy_at_25_C_kJ_per_mol": {"ωB97M-V": 36.0, "PBE0-D3(BJ)": 32.5, "r²SCAN-D4": 24.4, "LC-ωPBE-D3(BJ)": 38.4, "ωB97M-V in C-PCM": 45.0}, "energy_without_thermal_terms_by_ωB97M-V_kJ_per_mol": -36.0, "centre": "B6", "centre's_charge": 1.02, "centre's_neighbours": [{"atoms": "B6–O5", "group": "O(Si), which leaves", "length_ang": 1.362, "bond_order": 0.97, "charge": -0.87, "hydrogen_bonds_accepted": 0}, {"atoms": "B6–O7", "group": "OH", "length_ang": 1.381, "bond_order": 0.93, "charge": -0.72, "hydrogen_bonds_accepted": 1, "angle_from_the_leaving_atom": 121}, {"atoms": "B6–F8", "group": "F", "length_ang": 1.363, "bond_order": 0.81, "charge": -0.46, "hydrogen_bonds_accepted": 0, "angle_from_the_leaving_atom": 117}, {"atoms": "B6–F9", "group": "F", "length_ang": 2.102, "bond_order": 0.21, "charge": -0.58, "hydrogen_bonds_accepted": 2, "angle_from_the_leaving_atom": 99}], "other_changing_bonds": [{"atoms": "O7–H23", "length_ang": 1.537, "bond_order": 0.16}, {"atoms": "F9–H22", "length_ang": 1.342, "bond_order": 0.25}, {"atoms": "O10–H23", "length_ang": 1.024, "bond_order": 0.65}, {"atoms": "O15–H22", "length_ang": 1.068, "bond_order": 0.58}]}, "intermediate 2", "held point 1", "the products' complex"], "barrier_at_25_C_kJ_per_mol": {"ωB97M-V": 47.7, "PBE0-D3(BJ)": 48.5, "r²SCAN-D4": 50.0, "LC-ωPBE-D3(BJ)": 53.4, "ωB97M-V in C-PCM": 45.0}}, "a_third_path": {"mechanism": "associative: the centre takes a new group, and the bond breaks afterwards", "points": ["the reactants' complex", "saddle 3", "intermediate 2", {"point": "saddle 4", "what": "Between the two ends of its descents, H24 moves from O12 to O5 and H25 moves from O7 to O13.", "unstable_mode_per_cm": "635i", "that_mode_mostly_changes": ["O5–H24", "O12–H24"], "free_energy_at_25_C_kJ_per_mol": {"ωB97M-V": 2.2, "PBE0-D3(BJ)": -0.4, "r²SCAN-D4": -7.6, "LC-ωPBE-D3(BJ)": 1.1, "ωB97M-V in C-PCM": 7.3}, "energy_without_thermal_terms_by_ωB97M-V_kJ_per_mol": -56.6, "note": "By ωB97M-V, with the thermal terms, it lies under a neighbouring minimum, and so is no barrier from that side.", "centre": "B6", "centre's_charge": 1.02, "centre's_neighbours": [{"atoms": "B6–O5", "group": "O(Si), which leaves", "length_ang": 1.501, "bond_order": 0.67, "charge": -0.83, "hydrogen_bonds_accepted": 1}, {"atoms": "B6–O7", "group": "OH", "length_ang": 1.447, "bond_order": 0.79, "charge": -0.73, "hydrogen_bonds_accepted": 1, "angle_from_the_leaving_atom": 111}, {"atoms": "B6–F8", "group": "F", "length_ang": 1.406, "bond_order": 0.74, "charge": -0.49, "hydrogen_bonds_accepted": 0, "angle_from_the_leaving_atom": 108}, {"atoms": "B6–F9", "group": "F", "length_ang": 1.422, "bond_order": 0.7, "charge": -0.48, "hydrogen_bonds_accepted": 1, "angle_from_the_leaving_atom": 109}], "other_changing_bonds": [{"atoms": "O5–H24", "length_ang": 1.236, "bond_order": 0.36}, {"atoms": "O7–H25", "length_ang": 1.477, "bond_order": 0.2}, {"atoms": "O12–H24", "length_ang": 1.178, "bond_order": 0.45}, {"atoms": "O13–H25", "length_ang": 1.047, "bond_order": 0.61}]}, {"point": "intermediate 3", "what": "an adduct", "molecules": "BSiH₅O₅F₂ + H₃PO₄ + 3 H₂O", "free_energy_at_25_C_kJ_per_mol": {"ωB97M-V": 9.6, "PBE0-D3(BJ)": 7.4, "r²SCAN-D4": 0.3, "LC-ωPBE-D3(BJ)": 8.2, "ωB97M-V in C-PCM": 13.1}, "energy_without_thermal_terms_by_ωB97M-V_kJ_per_mol": -59.7, "centre": "B6", "centre's_charge": 1.04, "centre's_neighbours": [{"atoms": "B6–O5", "group": "OH(Si), which leaves", "length_ang": 1.569, "bond_order": 0.56, "charge": -0.78, "hydrogen_bonds_accepted": 0}, {"atoms": "B6–O7", "group": "OH", "length_ang": 1.43, "bond_order": 0.83, "charge": -0.77, "hydrogen_bonds_accepted": 1, "angle_from_the_leaving_atom": 110}, {"atoms": "B6–F8", "group": "F", "length_ang": 1.396, "bond_order": 0.74, "charge": -0.49, "hydrogen_bonds_accepted": 0, "angle_from_the_leaving_atom": 106}, {"atoms": "B6–F9", "group": "F", "length_ang": 1.399, "bond_order": 0.75, "charge": -0.5, "hydrogen_bonds_accepted": 0, "angle_from_the_leaving_atom": 106}]}, {"point": "saddle 5", "what": "Between the two ends of its descents, B6–O5 breaks.", "unstable_mode_per_cm": "80i", "that_mode_mostly_changes": ["O5–B6"], "free_energy_at_25_C_kJ_per_mol": {"ωB97M-V": 29.2, "PBE0-D3(BJ)": 33.3, "r²SCAN-D4": 26.7, "LC-ωPBE-D3(BJ)": 36.6, "ωB97M-V in C-PCM": 34.5}, "energy_without_thermal_terms_by_ωB97M-V_kJ_per_mol": -38.3, "centre": "B6", "centre's_charge": 1.08, "centre's_neighbours": [{"atoms": "B6–O5", "group": "OH(Si), which leaves", "length_ang": 2.094, "bond_order": 0.22, "charge": -0.85, "hydrogen_bonds_accepted": 0}, {"atoms": "B6–O7", "group": "OH", "length_ang": 1.353, "bond_order": 1.02, "charge": -0.78, "hydrogen_bonds_accepted": 0, "angle_from_the_leaving_atom": 102}, {"atoms": "B6–F8", "group": "F", "length_ang": 1.359, "bond_order": 0.81, "charge": -0.47, "hydrogen_bonds_accepted": 0, "angle_from_the_leaving_atom": 94}, {"atoms": "B6–F9", "group": "F", "length_ang": 1.356, "bond_order": 0.81, "charge": -0.46, "hydrogen_bonds_accepted": 0, "angle_from_the_leaving_atom": 96}], "other_imaginary_modes_counted_as_real_per_cm": ["27i"]}, "the products' complex"], "barrier_at_25_C_kJ_per_mol": {"ωB97M-V": 49.4, "PBE0-D3(BJ)": 56.0, "r²SCAN-D4": 53.7, "LC-ωPBE-D3(BJ)": 57.9, "ωB97M-V in C-PCM": 47.2}}, "net_reaction": {"about": "That bond's reaction with the neutral reagent, between separate molecules in the continuum with no explicit water, each at 1 mol/L but for water, which is pure. Against eight measured equilibria, ωB97M-V's net reactions are 28 kJ/mol (109%) too favourable for the four in which HF replaces a borate's OH, and 6 (47%) off on average for the rest. Against the NBS tables (Wagman et al., J. Phys. Chem. Ref. Data 11, Suppl. 2, 1982), ωB97M-V in SMD hydrates a lone HF 14 kJ/mol (43%) too weakly, and a water 4 kJ/mol (16%) too strongly, which by itself makes the side with HF too high.", "smiles": "F + OB(F)O[Si](O)(O)O >> OB(F)F + O[Si](O)(O)O", "free_energy_at_25_C_kJ_per_mol": {"ωB97M-V": -17.8, "PBE0-D3(BJ)": -17.0, "r²SCAN-D4": -20.1, "LC-ωPBE-D3(BJ)": -16.6, "CCSD(T)": -16.7, "ωB97M-V in C-PCM": -11.1}, "energy_without_thermal_terms_by_ωB97M-V_kJ_per_mol": -8.6}, "other_saddles_or_held_points": {"about": "These are the structures' own B3LYP-D4 energies, with no thermal terms, above the reactants' complex. None is on the paths above.", "list": [{"between": ["intermediate 3", "intermediate 1"], "is_a_saddle": true, "energy_kJ_per_mol": 4.1, "changing_bonds_ang": ["O–H 1.22", "O–H 1.06", "O–H 1.19", "O–H 1.45"]}, {"between": ["the products' complex", "intermediate 1"], "is_a_saddle": false, "energy_kJ_per_mol": 27.5, "changing_bonds_ang": ["O–B 3.10"]}]}, "starts_in_the_search": 9410, "doubts": ["Some of these results are doubtful; see the notes after them."], "series": ["B–OSi(OH)₃, with OH or F on the centre, in which what changes is the number of F groups on the centre", "B(OH)F–OSi(OH)₃ with each etchant"], "structures_ang": {"the separate cluster": ["O 2.214 0.221 0.915", "B 1.408 1.236 0.529", "F 1.891 2.487 0.670", "O 0.155 1.106 0.010", "Si -0.837 -0.156 -0.343", "O -2.262 -0.012 0.423", "O 0.053 -1.451 0.114", "O -1.266 -0.151 -1.909", "H 1.799 -0.653 0.785", "H -2.289 -0.008 1.391", "H -0.277 -2.356 0.008", "H -0.589 -0.264 -2.593"], "the reactants' complex": ["O -0.022 -1.013 -2.170", "Si 0.633 0.366 -2.782", "O -0.383 1.618 -2.625", "O 1.075 0.201 -4.342", "O 2.052 0.594 -2.018", "B 2.737 1.027 -0.931", "O 2.295 1.151 0.334", "F 4.032 1.376 -1.144", "F -0.136 1.638 3.196", "O 0.305 -1.995 2.578", "P -0.157 -1.350 1.255", "O 0.762 -1.971 0.147", "O -1.619 -1.862 1.037", "O -0.076 0.162 1.231", "O 1.011 -0.527 4.507", "O -2.551 -0.965 -1.233", "O -1.868 1.517 -0.400", "H -1.000 -1.047 -1.999", "H -0.943 1.680 -1.805", "H 0.389 0.051 -5.010", "H 1.389 0.822 0.542", "H -0.140 1.047 2.399", "H 0.619 -1.383 3.362", "H 0.542 -1.655 -0.784", "H -2.052 -1.581 0.166", "H 0.713 0.370 4.252", "H 1.977 -0.465 4.591", "H -3.399 -1.228 -1.623", "H -2.607 -0.003 -1.018", "H -2.306 2.284 0.000", "H -1.271 1.139 0.285"], "saddle 1": ["O -0.543 1.758 3.128", "Si -0.727 1.094 1.651", "O -1.056 -0.513 1.786", "O -1.879 1.888 0.835", "O 0.734 1.160 0.948", "B 1.762 1.934 0.510", "O 2.900 1.269 0.099", "F 1.862 3.234 0.892", "F 0.996 2.435 -1.365", "O 1.895 -3.587 -0.431", "P 1.486 -2.084 -0.182", "O 1.095 -1.977 1.331", "O 2.824 -1.303 -0.395", "O 0.384 -1.721 -1.114", "O -2.220 -1.702 -0.294", "O -0.158 0.617 -2.309", "O -2.704 0.697 -1.434", "H -1.308 1.823 3.719", "H -1.640 -0.949 1.105", "H -2.237 1.518 -0.013", "H 3.640 1.827 -0.182", "H 0.118 -0.233 -1.871", "H 2.628 -3.934 0.107", "H 0.272 -1.436 1.549", "H 2.840 -0.313 -0.200", "H -2.682 -2.552 -0.243", "H -1.324 -1.885 -0.668", "H -1.125 0.711 -2.095", "H 0.451 1.569 -1.803", "H -2.770 -0.240 -1.125", "H -3.511 0.895 -1.934"], "intermediate 1": ["O -0.536 1.747 3.158", "Si -0.698 1.096 1.665", "O -1.054 -0.514 1.818", "O -1.893 1.888 0.890", "O 0.734 1.158 0.949", "B 1.660 2.016 0.291", "O 2.901 1.274 0.102", "F 1.889 3.231 0.984", "F 1.133 2.415 -1.022", "O 1.923 -3.509 -0.484", "P 1.482 -2.022 -0.189", "O 1.056 -1.994 1.319", "O 2.771 -1.183 -0.375", "O 0.360 -1.683 -1.120", "O -2.262 -1.677 -0.289", "O -0.149 0.526 -2.263", "O -2.580 0.699 -1.488", "H -1.311 1.773 3.739", "H -1.657 -0.932 1.148", "H -2.203 1.554 0.016", "H 3.548 1.736 -0.451", "H 0.122 -0.359 -1.811", "H 2.665 -3.852 0.045", "H 0.247 -1.434 1.552", "H 2.787 -0.153 -0.174", "H -2.759 -2.508 -0.268", "H -1.369 -1.886 -0.651", "H -1.142 0.658 -2.039", "H 0.358 1.259 -1.812", "H -2.709 -0.223 -1.150", "H -3.314 0.900 -2.090"], "saddle 2": ["O -0.787 -1.872 3.096", "Si -1.059 -0.951 1.775", "O -2.147 0.244 2.106", "O -1.699 -1.835 0.572", "O 0.384 -0.350 1.313", "B 0.961 1.008 1.388", "O 0.553 1.848 0.250", "F 2.363 0.887 1.347", "F 0.562 1.629 2.595", "O -0.355 0.019 -4.105", "P -0.492 0.190 -2.642", "O -1.840 0.885 -2.257", "O -0.622 -1.227 -1.882", "O 0.701 0.942 -1.994", "O 1.961 -1.954 0.036", "O -2.164 2.067 0.050", "O 2.957 -0.588 -1.762", "H -1.528 -2.336 3.515", "H -2.018 0.764 2.915", "H -1.407 -1.622 -0.343", "H -0.390 2.128 0.296", "H 2.636 -2.295 0.649", "H 0.636 1.336 -0.928", "H -1.953 1.306 -1.344", "H 0.162 -1.797 -1.963", "H 1.350 -1.327 0.563", "H 2.448 -1.369 -0.733", "H -2.796 2.802 0.072", "H -2.378 1.475 0.808", "H 2.238 0.068 -1.934", "H 3.722 -0.074 -1.457"], "intermediate 2": ["O 4.221 -1.564 0.633", "Si 2.667 -1.389 0.152", "O 2.329 -2.682 -0.792", "O 2.505 -0.080 -0.818", "O 1.718 -1.256 1.454", "B 0.348 -1.158 1.785", "O -0.057 0.312 1.867", "F 0.050 -1.717 3.029", "F -0.497 -1.768 0.793", "O 0.251 1.380 -0.471", "P -0.820 1.120 -1.496", "O -0.307 1.134 -2.963", "O -1.509 -0.278 -1.225", "O -1.956 2.176 -1.541", "O -3.378 2.502 0.541", "O -2.567 0.678 2.467", "O 1.781 -0.245 -3.457", "H 4.583 -0.941 1.281", "H 2.466 -3.571 -0.433", "H 1.727 0.516 -0.665", "H -1.024 0.448 2.140", "H -4.315 2.340 0.348", "H 0.074 0.810 0.991", "H 0.521 0.555 -3.177", "H -1.105 -0.828 -0.512", "H -3.136 1.848 1.240", "H -2.532 2.289 -0.689", "H -3.060 -0.157 2.396", "H -2.720 0.987 3.376", "H 2.178 -0.301 -2.555", "H 1.563 -1.159 -3.700"], "held point 1": ["O -1.889 -1.490 2.065", "Si -1.725 -1.989 0.492", "O -2.658 -0.997 -0.395", "O -2.240 -3.534 0.329", "O -0.166 -2.002 0.040", "B 1.688 -0.649 2.165", "O 1.240 0.537 1.741", "F 1.080 -1.369 3.116", "F 2.818 -1.157 1.661", "O 1.895 1.594 -0.614", "P 0.947 1.183 -1.809", "O 1.700 1.672 -3.086", "O 0.605 -0.265 -1.789", "O -0.292 2.143 -1.808", "O -2.161 1.667 -0.073", "O -1.201 1.142 2.410", "O 3.744 0.289 -3.869", "H -1.399 -1.975 2.747", "H -2.534 -0.018 -0.319", "H -3.102 -3.776 0.698", "H 0.335 0.827 2.080", "H -2.909 2.283 -0.114", "H 1.660 1.193 0.269", "H 2.500 1.113 -3.374", "H 0.147 -1.319 -0.616", "H -1.854 1.658 0.869", "H -1.008 1.960 -1.112", "H -1.420 1.578 3.249", "H -1.570 0.227 2.455", "H 4.301 0.016 -3.121", "H 3.467 -0.543 -4.287"], "the products' complex": ["O -2.082 -1.464 1.494", "Si -1.096 -0.984 2.746", "O -1.315 -1.880 4.091", "O -1.408 0.571 3.117", "O 0.416 -1.313 2.265", "B -1.835 -0.273 -1.923", "O -0.867 0.224 -2.855", "F -2.889 -0.973 -2.516", "F -2.352 0.812 -1.168", "O 3.305 0.927 -0.480", "P 1.754 0.845 -0.513", "O 1.372 1.928 0.548", "O 1.296 1.329 -1.932", "O 1.191 -0.516 -0.207", "O -1.153 -1.239 -0.957", "O 4.653 -0.645 -2.004", "O -1.194 2.174 0.927", "H -3.031 -1.269 1.552", "H -2.038 -1.656 4.696", "H -1.389 1.222 2.372", "H -0.624 -0.429 -3.529", "H -0.196 -0.969 -0.728", "H 3.814 0.288 -1.095", "H 0.378 2.055 0.700", "H 0.448 0.901 -2.301", "H 0.740 -1.000 1.384", "H -1.612 -1.369 -0.071", "H 4.482 -1.579 -1.800", "H 4.399 -0.544 -2.936", "H -1.643 1.741 0.170", "H -1.528 3.084 0.955"], "saddle 3": ["O 3.804 -2.095 1.301", "Si 2.535 -1.484 0.478", "O 2.236 -2.599 -0.669", "O 2.974 -0.024 -0.109", "O 1.226 -1.348 1.441", "B 0.147 -0.641 1.877", "O -0.006 0.696 1.565", "F -0.492 -1.105 2.988", "F -1.302 -1.424 0.572", "O 0.754 1.603 -0.696", "P -0.125 1.513 -1.995", "O 0.356 2.700 -2.915", "O 0.292 0.228 -2.774", "O -1.582 1.659 -1.735", "O -2.839 0.371 0.105", "O -2.395 1.808 2.297", "O -0.218 -2.025 -1.670", "H 4.261 -1.532 1.944", "H 1.362 -2.524 -1.125", "H 2.281 0.583 -0.440", "H -0.813 1.120 1.944", "H -2.185 -0.447 0.315", "H 0.357 1.278 0.189", "H 1.287 2.679 -3.198", "H 0.070 -0.677 -2.340", "H -2.810 0.951 0.921", "H -2.379 0.899 -0.634", "H -2.833 1.542 3.122", "H -2.491 2.773 2.247", "H -0.763 -2.632 -2.193", "H -0.710 -1.847 -0.814"], "saddle 4": ["O -0.393 2.572 2.682", "Si -0.956 1.556 1.533", "O -1.721 0.314 2.228", "O -1.947 2.368 0.544", "O 0.338 0.927 0.671", "B 1.316 1.704 -0.162", "O 2.570 0.989 -0.275", "F 1.467 2.979 0.413", "F 0.786 1.847 -1.473", "O 1.623 -3.547 -0.310", "P 1.161 -2.115 -0.734", "O 0.603 -1.467 0.521", "O 2.352 -1.304 -1.301", "O 0.105 -2.316 -1.852", "O -3.050 0.962 -1.441", "O -0.777 -0.064 -2.708", "O -0.282 -1.746 3.165", "H 0.225 3.264 2.400", "H -1.217 -0.435 2.649", "H -2.375 1.861 -0.203", "H 3.037 0.926 0.572", "H -0.263 -1.442 -2.252", "H 1.955 -4.129 -1.019", "H 0.467 -0.299 0.589", "H 2.501 -0.355 -0.883", "H -3.586 0.235 -1.089", "H -2.315 0.528 -1.929", "H -0.164 0.613 -2.347", "H -0.754 0.044 -3.673", "H -0.816 -2.523 3.392", "H 0.111 -1.950 2.293"], "intermediate 3": ["O -1.722 0.360 1.990", "Si -0.321 1.114 1.687", "O 0.050 1.972 3.011", "O -0.346 2.030 0.350", "O 0.873 -0.050 1.405", "B 1.281 -1.258 2.320", "O 0.799 -2.476 1.747", "F 0.673 -1.018 3.553", "F 2.676 -1.203 2.415", "O 0.760 0.583 -3.003", "P 0.649 -0.682 -2.119", "O 1.052 -1.810 -3.151", "O -0.868 -0.873 -1.771", "O 1.518 -0.671 -0.901", "O -1.512 -1.926 0.476", "O -2.204 1.609 -1.440", "O 1.399 2.645 -1.675", "H -1.864 -0.486 1.501", "H 0.741 2.651 2.975", "H -1.103 1.908 -0.306", "H 1.411 -2.843 1.093", "H 1.135 -0.261 0.400", "H 1.015 1.457 -2.498", "H 0.933 -2.724 -2.838", "H -1.106 -1.341 -0.886", "H -2.146 -2.657 0.428", "H -0.700 -2.274 0.937", "H -1.929 0.705 -1.694", "H -3.096 1.512 -1.073", "H 1.098 3.476 -2.074", "H 0.855 2.530 -0.860"], "saddle 5": ["O -1.385 -1.016 1.659", "Si -1.154 0.498 2.282", "O -1.427 0.404 3.880", "O -2.204 1.486 1.545", "O 0.404 0.974 2.037", "B 1.987 -0.283 2.583", "O 1.455 -1.512 2.383", "F 2.858 0.268 1.697", "F 2.094 0.165 3.858", "O 1.460 -0.219 -1.711", "P 0.707 -1.525 -1.273", "O 0.649 -2.390 -2.570", "O -0.783 -1.092 -0.948", "O 1.339 -2.278 -0.160", "O -0.186 -1.252 -4.736", "O -1.748 1.584 -1.126", "O 0.835 1.957 -0.407", "H -0.799 -1.704 2.022", "H -1.139 1.124 4.463", "H -2.145 1.587 0.560", "H 1.451 -1.798 1.430", "H 0.622 1.397 1.160", "H 1.276 0.625 -1.187", "H 0.315 -1.926 -3.414", "H -1.045 -1.136 0.017", "H -1.105 -0.949 -4.645", "H 0.322 -0.446 -4.923", "H -1.569 0.651 -1.359", "H -2.359 1.927 -1.797", "H 1.346 2.769 -0.554", "H -0.072 2.111 -0.766"]}, "notes_on_the_results": {"doubts": ["The highest point of the climb is held point 1, and no saddle, so the barrier is only a rough one."]}, "run_times": ["search by a learned potential (OrbMol-v2) plus a model of solvation (31 atoms): 850 s on 32 vCPUs (Intel Xeon).", "convergence of saddles, with the descents to their ends, by B3LYP-D4 in C-PCM water, in PySCF, 7 runs (31 atoms): 805 to 1,738 s each on 16 vCPUs (AMD EPYC, Intel Xeon).", "relaxation of the lowest candidates by B3LYP-D4 in C-PCM water, in PySCF, 6 runs (31 atoms): 517 to 986 s each on 16 vCPUs (AMD EPYC, Intel Xeon).", "vibrations by B3LYP-D4 in C-PCM water, in PySCF, 13 runs (31 atoms): 953 to 1,896 s each on 32 vCPUs (AMD EPYC, Intel Xeon).", "def2-TZVPD single points in PySCF, in four functionals in SMD water, and in ωB97M-V also in C-PCM and a vacuum, 14 runs (31 atoms): 833 to 2,053 s each on 8 vCPUs (AMD EPYC, Intel Xeon).", "search by a learned potential (OrbMol-v2) plus a model of solvation, 5 runs (12 to 31 atoms): 67 to 1,860 s each on 16 vCPUs (AMD EPYC, Intel Xeon).", "relaxed scan of a bond by B3LYP-D4 in C-PCM water, in PySCF (31 atoms): 1,282 s on 16 vCPUs (AMD EPYC).", "relaxation of the lowest candidates by B3LYP-D4 in C-PCM water, in PySCF, 4 runs (2 to 12 atoms): 12 to 188 s each on 4 vCPUs (AMD EPYC).", "vibrations by B3LYP-D4 in C-PCM water, in PySCF, 4 runs (2 to 12 atoms): 7 to 260 s each on 4 vCPUs (AMD EPYC).", "relaxation of the lowest candidates by B3LYP-D4 in C-PCM water, in PySCF, 2 runs (19 atoms): 194 to 320 s each on 8 vCPUs (AMD EPYC, Intel Xeon).", "vibrations by B3LYP-D4 in C-PCM water, in PySCF, 2 runs (19 atoms): 299 to 307 s each on 16 vCPUs (AMD EPYC, Intel Xeon).", "def2-TZVPD single points in PySCF, in four functionals in SMD water, and in ωB97M-V also in C-PCM and a vacuum, 6 runs (2 to 19 atoms): 11 to 429 s each on 4 vCPUs (AMD EPYC, Intel Xeon).", "search by a learned potential (OrbMol-v2) plus a model of solvation, 3 runs (2 to 9 atoms): 11 to 208 s each on 4 vCPUs (AMD EPYC)."]}